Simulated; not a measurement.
{"reaction": "W(CO)5(thf) → W(CO)4(thf) + CO", "what": "Loss of CO from pentacarbonyl(tetrahydrofuran)tungsten as a neutral molecule, in the gas", "ligands": {"CO": "carbonyl", "thf": "tetrahydrofuran"}, "about": "Each species is calculated as one uncharged molecule in vacuum, in its lowest form found, whatever its form in a real solid, liquid or vapour. Molecules are chosen to fill series, and some have never been made.", "series": ["Loss of CO from M(CO)5(thf) as a neutral molecule, in the gas", "Loss of CO from W(CO)5Z (Z neutral) as a neutral molecule, in the gas"], "method": {"program": "The DFT code, in Gaussian basis sets, with all electrons and scalar relativity (X2C).", "structures": "Shapes, conformers and spins were searched with the learned potential OrbMol-v2. The lowest few of each spin were then relaxed in PBE0-D3(BJ), which also gave the harmonic vibrations. That used x2c-TZVPPall on C and H, and the energies' basis on other atoms.", "energies": "Single points on those structures, each with a search for lower electronic states, in x2c-TZVPPall (quadruple zeta from K on) with added diffuse functions, and with no counterpoise correction. Open shells are unrestricted, and so is a singlet where that lowers it. Each species has the spin that is lowest in ωB97M-V, which is the main method. ωB97M(2) is a double hybrid. Its second-order term can fail badly for a partly filled d shell, above all in the first row.", "CCSD(T)": "On restricted Hartree–Fock orbitals, in x2c-TZVPPall, plus MP2's change on going to x2c-QZVPPall with added diffuse functions. Hf to Hg instead have cc-pwCVTZ-PP and cc-pwCVQZ-PP, with core potentials. The valence is correlated, with any shells just under it, and the rest is frozen. It isn't extrapolated to a complete basis.", "thermal_terms": "An ideal gas at 1 bar, of rigid rotors with PBE0-D3(BJ)'s unscaled harmonic vibrations. The entropy of modes under about 100 cm⁻¹ is damped by Grimme's formula. Only one conformer counts, so entropies and free energies of floppy molecules are rough. All the methods share these terms, and the spin–orbit shift.", "charges_and_bond_orders": "Intrinsic charges and spin populations come from the DFT code's own form of intrinsic atomic orbitals, and bond orders are Wiberg–Mayer indices in similar orbitals.", "spin_orbit_coupling": "Its shift is that of self-consistent two-component PBE0, in a triple-zeta basis with spin–orbit core potentials on heavy atoms. A light degenerate radical has its first-order lowering instead, and a free F, Cl or Br atom has its hydride's shift plus that lowering (an atom's from the DFT code's built-in PBE atom)."}, "check_against_measurements": "On 25 measured binding enthalpies of neutral ligands (mostly CO on transition metals, and amines and ethers on group 13), ωB97M-V is off by a mean of 13 kJ/mol (12%), and misses the marks that were set beforehand. Its changes between like molecules are 52% off, and 23 of the 27 clear ones have the right sign. The other methods' mean errors are PBE0-D3(BJ) 14% (a miss), r²SCAN-D4 17% (a miss), ωB97M(2) 27% (a miss), CCSD(T) 9.9% on 18. CCSD(T)'s leaves out 2 cases with a free Cu atom or opposed spins, withheld by a rule made after this check showed that such values can be far off.", "check_of_the_search": "Of 139 random reactions that were searched again, with 2.5 times the effort and other random starts, 0 of 263 species and 2 of 32 saddles came out over 4 kJ/mol lower. The largest fall in a barrier was 41 kJ/mol (13%). The reaction enthalpies moved by a mean of 0.1 kJ/mol (0.04%). That leaves out 1 whose repeat hadn't ended.", "products_less_reactants": {"enthalpy_at_298_K_kJ_per_mol": {"ωB97M-V": 149.0, "PBE0-D3(BJ)": 169.6, "r²SCAN-D4": 173.8, "ωB97M(2)": 158.8, "CCSD(T)": 146.9}, "agreement": "The 5 values agree on its sign. They span 27 kJ/mol, or 18% of ωB97M-V's.", "its_parts_kJ_per_mol": {"ωB97M-V electronic energy": 154.8, "spin–orbit shift": -0.4, "PBE0-D3(BJ) zero-point energy": -6.8, "heating to 298 K": 1.4}, "PBE0-D3(BJ)_entropy_at_298_K_J_per_mol_K": 148, "ωB97M-V_Gibbs_energy_at_1_bar_kJ_per_mol": {"298 K": 105, "500 K": 73, "700 K": 41}, "D3(BJ)_dispersion's_part_of_PBE0's_value_kJ_per_mol": 12.1}, "the_broken_bond_in_PBE0-D3(BJ)": {"ligand": "CO", "distances_Å": {"W–C": 2.037}, "bond_order": 0.86, "relaxed_force_constant_N_per_m": 238, "ligand's_intrinsic_charge_e": -0.08, "ligand's_Bader_charge_e": -0.31, "electronic_energy_to_part_the_unrelaxed_fragments_kJ_per_mol": 222, "their_relaxation_afterwards_kJ_per_mol": {"the rest": -44, "the ligand": -2}}, "ceilings_on_the_rate": {"method": "A rough ceiling, as no path was searched: the equilibrium constant, times the rate at which the two products would rejoin if every collision of hard spheres 5 Å across did so, and at most kT/h. A barrier to rejoining, a change of spin or the need to line up makes the real rate lower, perhaps by powers of ten. It's the forward rate alone, in the high-pressure limit, so a small molecule at a reactor's pressure can be far slower, and a surface far faster. The rates aren't checked against measurements, and an error of 10 kJ/mol changes one 8-fold at 300 °C. The methods share their entropies, whose error can be tenfold too, and isn't in the spread.", "200 °C": {"log10_of_the_rate_per_s": {"ωB97M-V": 1.3, "PBE0-D3(BJ)": -0.9, "r²SCAN-D4": -1.4, "ωB97M(2)": 0.3, "CCSD(T)": 1.6}, "spread_across_methods_in_powers_of_ten": 3.0, "in_ωB97M-V": {"set_by": "the products' parting", "ΔH_kJ_per_mol": 148, "log10_of_the_prefactor_of_exp(−ΔH/RT)_per_s": 17.6}}, "300 °C": {"log10_of_the_rate_per_s": {"ωB97M-V": 4.2, "PBE0-D3(BJ)": 2.4, "r²SCAN-D4": 2.0, "ωB97M(2)": 3.3, "CCSD(T)": 4.4}, "spread_across_methods_in_powers_of_ten": 2.5, "in_ωB97M-V": {"set_by": "the products' parting", "ΔH_kJ_per_mol": 147, "log10_of_the_prefactor_of_exp(−ΔH/RT)_per_s": 17.6}}, "400 °C": {"log10_of_the_rate_per_s": {"ωB97M-V": 6.3, "PBE0-D3(BJ)": 4.7, "r²SCAN-D4": 4.3, "ωB97M(2)": 5.5, "CCSD(T)": 6.4}, "spread_across_methods_in_powers_of_ten": 2.1, "in_ωB97M-V": {"set_by": "the products' parting", "ΔH_kJ_per_mol": 146, "log10_of_the_prefactor_of_exp(−ΔH/RT)_per_s": 17.6}}}, "species": [{"species": "W(CO)5(thf)", "name": "pentacarbonyl(tetrahydrofuran)tungsten", "formula": "C9H8O6W", "spin": "singlet", "spins_tried": ["singlet", "triplet", "quintet"], "starts_relaxed": {"by the learned potential": 36, "by DFT, until clearly higher": 6}, "in_PBE0-D3(BJ)": {"bonds_to_the_centre": [{"ligand": "CO", "count": 1, "distances_Å": {"W–C": 1.96}, "bond_order": 1.12, "relaxed_force_constant_N_per_m": 354, "ligand's_intrinsic_charge_e": -0.1}, {"ligand": "CO", "count": 4, "distances_Å": {"W–C": 2.036}, "bond_order": 0.86, "relaxed_force_constant_N_per_m": 238, "ligand's_intrinsic_charge_e": -0.08}, {"ligand": "thf", "count": 1, "distances_Å": {"W–O": 2.266}, "bond_order": 0.23, "relaxed_force_constant_N_per_m": 111, "ligand's_intrinsic_charge_e": 0.17}], "angles_degrees": {"C–W–C": [88, 90, 176, 177], "C–W–O": [92, 180]}, "centre's_charge_e": {"intrinsic": 0.26, "Bader": 1.57}, "dipole_moment_D": 7.73, "highest_filled_level_eV": -6.05, "orbital_gap_eV": 4.1, "zero_point_energy_kJ_per_mol": 422.2, "entropy_at_298_K_J_per_mol_K": 577, "strongest_harmonic_infrared_bands_[cm⁻¹,km/mol]": [[389, 106], [936, 125], [2030, 1095], [2043, 4736], [2174, 83]], "atoms_Å": "W 0.000 0.000 0.000; C 1.929 0.317 0.131; O 3.062 0.504 0.207; C -0.079 1.487 -1.389; O -0.052 2.328 -2.162; C 0.219 -1.462 1.400; O 0.412 -2.266 2.189; C -0.263 1.370 1.484; O -0.343 2.146 2.319; C 0.383 -1.352 -1.475; O 0.663 -2.096 -2.296; C -4.309 -1.436 0.000; C -4.518 -0.013 -0.505; C -3.229 0.664 -0.089; O -2.231 -0.366 -0.156; C -2.838 -1.663 -0.278; H -4.939 -2.168 -0.503; H -4.506 -1.494 1.072; H -4.619 -0.003 -1.592; H -5.394 0.471 -0.076; H -2.919 1.474 -0.748; H -3.269 1.037 0.938; H -2.657 -2.029 -1.292; H -2.350 -2.331 0.432"}}, {"species": "W(CO)4(thf)", "name": "tetracarbonyl(tetrahydrofuran)tungsten", "formula": "C8H8O5W", "spin": "singlet", "spins_tried": ["singlet", "triplet", "quintet"], "starts_relaxed": {"by the learned potential": 58, "by DFT, until clearly higher": 8}, "in_PBE0-D3(BJ)": {"bonds_to_the_centre": [{"ligand": "CO", "count": 2, "distances_Å": {"W–C": 2.02}, "bond_order": 0.92, "relaxed_force_constant_N_per_m": 253, "ligand's_intrinsic_charge_e": -0.13}, {"ligand": "CO", "count": 2, "distances_Å": {"W–C": 1.931}, "bond_order": 1.25, "relaxed_force_constant_N_per_m": 358, "ligand's_intrinsic_charge_e": -0.12}, {"ligand": "thf", "count": 1, "distances_Å": {"W–O": 2.178}, "bond_order": 0.3, "relaxed_force_constant_N_per_m": 136, "ligand's_intrinsic_charge_e": 0.2}], "angles_degrees": {"C–W–C": [85, 86, 170], "C–W–O": [95, 137, 138]}, "centre's_charge_e": {"intrinsic": 0.3, "Bader": 1.47}, "dipole_moment_D": 10.52, "highest_filled_level_eV": -5.74, "orbital_gap_eV": 3.61, "zero_point_energy_kJ_per_mol": 402.1, "entropy_at_298_K_J_per_mol_K": 527, "strongest_harmonic_infrared_bands_[cm⁻¹,km/mol]": [[404, 74], [900, 143], [1996, 1354], [2015, 3167], [2131, 205]], "atoms_Å": "W 0.000 0.000 0.000; C -1.538 -1.169 0.588; O -2.393 -1.900 0.814; C -0.779 -0.073 -1.766; O -1.270 -0.074 -2.810; C 0.888 -1.639 -0.503; O 1.442 -2.620 -0.758; C 1.552 0.957 -0.869; O 2.425 1.415 -1.456; C -0.901 2.481 3.608; C 0.573 2.819 3.422; C 0.811 2.435 1.981; O -0.081 1.310 1.739; C -1.033 1.191 2.833; H -1.185 2.358 4.652; H -1.531 3.257 3.170; H 0.799 3.869 3.606; H 1.193 2.214 4.087; H 1.823 2.103 1.762; H 0.532 3.230 1.287; H -0.746 0.320 3.424; H -2.014 1.023 2.396"}}, {"species": "CO", "name": "carbon monoxide", "formula": "CO", "smiles": "[C-]#[O+]", "spin": "singlet"}], "run_times": ["search over shapes, conformers and spins, with the learned potential OrbMol-v2, 3 runs (2 to 24 atoms): 11 to 568 s each on 4 vCPUs (AMD EPYC, Intel Xeon).", "PBE0-D3(BJ) relaxations and vibrations, in the DFT code, 2 runs (22 to 24 atoms): 1,961 to 3,127 s each on 16 vCPUs (AMD EPYC).", "single points in four functionals, with PBE0's charges and bond orders, in the DFT code, 2 runs (22 to 24 atoms): 275 to 458 s each on 16 vCPUs (AMD EPYC).", "PBE0-D3(BJ) relaxations and vibrations, in the DFT code (2 atoms): 6 s on 4 vCPUs (AMD EPYC).", "single points in four functionals, with PBE0's charges and bond orders, in the DFT code (2 atoms): 9 s on 4 vCPUs (AMD EPYC).", "PBE0 single points without and with spin–orbit coupling, in the DFT code, 2 runs (22 to 24 atoms): 45 to 86 s each on 8 vCPUs (AMD EPYC).", "CCSD(T) in a triple-zeta basis, and MP2 in a quadruple-zeta one, in the DFT code, 2 runs (22 to 24 atoms): 64 to 101 s each on one H200.", "PBE0 single points without and with spin–orbit coupling, in the DFT code (2 atoms): 3 s on 4 vCPUs (AMD EPYC).", "CCSD(T) in a triple-zeta basis, and MP2 in a quadruple-zeta one, in the DFT code (2 atoms): 3 s on 4 vCPUs (AMD EPYC).", "PBE0-D3(BJ) single points of the two unrelaxed fragments, in the DFT code (22 atoms): 96 s on 8 vCPUs (AMD EPYC)."]}